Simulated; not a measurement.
{"formula": "CdIr2O6", "space_group": "P-31m", "property": "effective masses", "method": {"name": "r²SCAN without spin–orbit coupling or phonons, as the bare bands' conductivity masses, averaged over each edge's carriers at 300 K", "program": "The DFT code and BoltzTraP2 26.3.1"}, "notes": ["A carrier's mass is the harmonic mean over directions.", "The distance to the next band is the least at one k-point, among the states within 0.1 eV of the edge.", "The masses are averaged over magnetic domains.", "The moments are held in their order, which a real crystal may have lost at 300 K. Another order, even of nearly the same energy, can halve or double a heavy mass.", "The remaining notes are on the crystal's structure and ground state.", "The ground state's two gaps alone don't show whether spin–orbit coupling has inverted the bands.", "With spin–orbit coupling a gap in r²SCAN is usually too narrow, unless the bands are inverted, so it needn't be nearer the real one than the gap without.", "The magnetic orders were compared without spin–orbit coupling, which is strong on Ir, and can change which is lowest.", "r²SCAN can choose the wrong magnetic order, or give one to a crystal that really has none."], "caution": "Some of these results are doubtful; see the notes after them.", "structure": {"cell": {"a": 5.213, "c": 4.7}, "sites": [["Cd", "1a", 0, 0, 0], ["Ir", "2d", "1/3", "2/3", 0.5], ["O", "6k", 0.3653, 0, 0.2788]], "relaxed_in": "r²SCAN", "starting_structure": "a calculated one, made by putting other elements into a structure from the Materials Project or the Crystallography Open Database and relaxing it with the learned potential PET-OMat"}, "values": {"electron_mass_mₑ": 3.7, "electron_masses_by_direction_mₑ": {"in the ab plane": 2.9, "along c": 7.2}, "electron_density_of_states_mass_mₑ": 9.9, "effective_density_of_conduction_states_at_300_K_per_cm3": 7.8e+20, "distance_to_the_next_conduction_band_of_its_spin_eV": 0.0, "hole_mass_mₑ": 2.2, "hole_masses_by_direction_mₑ": {"in the ab plane": 1.7, "along c": 4.5}, "hole_density_of_states_mass_mₑ": 5.3, "effective_density_of_valence_states_at_300_K_per_cm3": 3.1e+20, "distance_to_the_next_valence_band_of_its_spin_eV": 0.0}, "ground_state": {"method": "r²SCAN", "program": "dft", "energy_above_hull_meV_per_atom": 63, "magnetic_order": "antiferromagnetic", "kind_of_order_is_decided_in_this_method": false}, "notes_on_the_results": {"notes": ["Spin–orbit coupling, which is left out, takes much of r²SCAN's gap, so the real masses may be far from these, and even several times lighter.", "The gap of these bands, 0.41 eV, is well under HSE06's, 1.29, but HSE06 can overstate the gaps of such compounds, so either may be the nearer.", "The real crystal may be a metal, without these band edges.", "The magnetic cell is twice as large as the crystal's primitive cell. That folds the bands, so the next band can be the same one, brought from another wavevector.", "The remaining notes are on the crystal's structure and ground state.", "The magnetic order is undecided, since the states that were compared may fill their orbitals differently.", "In its magnetic order, a distortion strains the crystal by up to 1.2% and shifts atoms by up to 0.02 Å, which is averaged out in the structure that is given.", "Without a U, the gap in r²SCAN of a compound with moments on an open d shell can be several times too narrow.", "By the formula's charges, its Ir has four 5d electrons, and in an octahedron spin–orbit coupling usually leaves such an ion with no moment (J = 0). So the real crystal may well have no moments on Ir, and no order of them. In our tests K₂OsBr₆ and Ba₂YIrO₆ kept their moments even with the coupling, though both are really non-magnetic (Warzanowski et al., doi:10.1103/PhysRevB.108.125120, 2023; and Hammerath et al., arXiv:1707.06027, 2017)."], "on_the_method": {"known_error": "We have no test on magnets or on bands as narrow as its electrons', whose masses depend strongly on the functional, and whose real carriers often hop as small polarons."}}, "run_times": {"this_property": ["r²SCAN single point with band energies, 6 runs (18 atoms, 192 k-points, spin-polarised): from 17 s (bands at 267 k-points) to 1.7 min (bands at 280 k-points) on 16 vCPUs, summing to 4.9 min.", "BoltzTraP2, band interpolation and Boltzmann transport (18 atoms, 16 bands, 585 irreducible k-points): 16 s on 4 vCPUs (AMD EPYC).", "Together these used 79 vCPU-minutes."]}}